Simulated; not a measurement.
{"formula": "Mg3N2", "space_group": "Ia-3", "property": "electronic permittivity and Born charges", "method": {"name": "HSE06 perturbation theory, with the ions held, on the structure from r²SCAN", "program": "dft", "known_error": "In our tests of HSE06 on 19 crystals without moments, the electronic permittivity was typically 2% from the measured one, and at worst 35% too low."}, "notes": ["The indices and the reflectance, at normal incidence, hold well below the gap and above the vibrations, and the polarisability is by Clausius and Mossotti's relation.", "Tensors have x along a and y in the plane of a and b, and a Born tensor is that of the atom at its site's listed position, with a row for each direction of the field. An element's sites are numbered in the structure's order.", "The structure's stability wasn't tested in HSE06.", "The remaining notes are on the crystal's structure and ground state.", "The gap in r²SCAN is typically 20 to 30% too narrow, by our tests."], "structure": {"cell": {"a": 9.932}, "sites": [["Mg", "48e", 0.0978, 0.139, 0.6322], ["N", "8a", 0, 0, 0], ["N", "24d", 0.2808, 0, 0.25]], "relaxed_in": "r²SCAN", "starting_structure": "a calculated one from the Materials Project"}, "values": {"electronic_permittivity": 4.69, "refractive_index": 2.17, "principal_refractive_indices": [2.167, 2.167, 2.167], "birefringence": 0.0, "reflectance_below_the_gap": 0.136, "electronic_polarisability_Å3_per_formula_unit": 8.07, "electronic_permittivity_tensor": [[4.69, 0, 0], [0, 4.69, 0], [0, 0, 4.69]], "born_charges_e": [{"site": "Mg", "mean": 1.74, "tensor": [[1.68, -0.05, -0.02], [-0.02, 1.7, 0.01], [-0.02, 0.02, 1.83]]}, {"site": "N1", "mean": -2.64, "tensor": [[-2.64, 0.17, 0.18], [0.18, -2.64, 0.17], [0.17, 0.18, -2.64]]}, {"site": "N2", "mean": -2.6, "tensor": [[-2.55, 0, 0], [0, -2.55, -0.15], [0, -0.17, -2.69]]}]}, "measured": ["The measured refractive index is 2.3, for light of 1.4 eV, at room temperature, by spectroscopic ellipsometry, on a single-crystal film (Wu, thesis, 2019).", "An index that is measured with visible or near-infrared light lies above its long-wavelength limit, and the more so the nearer the light is to the gap."], "ground_state": {"method": "r²SCAN", "program": "dft", "energy_above_hull_meV_per_atom": 0, "magnetic_order": "none"}, "notes_on_the_results": {"notes": ["The field's k-mesh was a little too coarse. So the response is corrected by two thirds of the change that r²SCAN shows from that mesh to a converged one, since HSE06's electronic permittivity changed by about that share in our tests. Uncorrected, its mean is 4.59."]}, "run_times": {"this_property": ["HSE06 single point (40 atoms, 2×2×2 k-mesh): 46 s on 16 vCPUs (Intel Xeon).", "HSE06 DFPT permittivity and Born charges with their ground state (40 atoms, 2×2×2 k-mesh): 8.7 min on 16 vCPUs (AMD EPYC).", "r²SCAN DFPT permittivity and Born charges with their ground state, 2 runs (40 atoms): 22 s (2×2×2 k-mesh) and 12 min (32 k-points, 432-point k-mesh for the field's response in a reduced basis) on 16 vCPUs (AMD EPYC).", "Together these used 5.9 vCPU-hours."]}}